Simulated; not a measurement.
{"formula": "Tl4AgNp3O12", "space_group": "Im-3m", "property": "magnetic ground state among collinear orders", "method": {"name": "r²SCAN", "program": "dft", "known_error": "On compounds of Ce, Yb and the actinides in our tests, it told rightly whether a magnet has a net moment or is an antiferromagnet in 29 of 41, and gave moments to 30 of 43 that have no magnetic order."}, "notes": ["The moments are spins alone, and a site's is that within a sphere whose radius is about 0.4 of its atom's shortest bond.", "The values with spin–orbit coupling rest on a further run, with no atom moved and the spins started along c. All the others leave it out. A small change in an actinide's spin doesn't show that the coupling matters little.", "A partly filled 5f shell has several states in r²SCAN, and a calculation can end in one that is up to 0.1 eV per atom above the lowest, with another gap and another ranking of the magnetic orders.", "The moments on neptunium are the spins alone, without the orbital moment, which opposes the spin and is usually as large or larger. The real moments on neptunium, and their order, may be quite different, or they may vanish.", "Without a U, r²SCAN can turn an insulating oxide or halide with moments into a metal.", "r²SCAN can give a metal moments that are too large, or that the real one lacks, and can choose the wrong order."], "caution": "Some of these results are doubtful; see the notes after them.", "values": {"magnetic_order": "antiferromagnetic", "kind_of_order_is_decided_in_this_method": false, "net_moment_μB_per_formula_unit": 0.0, "site_moments_μB": {"Np": [0.63, -0.63]}, "with_spin_orbit": {"sizes_of_spin_moments_μB": {"Np": 0.57}}, "without_it_on_the_same_k_points": {"sizes_of_spin_moments_μB": {"Np": 0.63}}, "list_of_orders": [{"order": "the ground state's order (spins opposed in all of the Np–Np pairs at 4.32 Å)", "energy_meV_per_magnetic_atom": -2.4}, {"order": "spins opposed in 2/3 of the Np–Np pairs at 4.32 Å", "energy_meV_per_magnetic_atom": -0.1}, {"order": "parallel spins", "energy_meV_per_magnetic_atom": 0}, {"order": "spins opposed in 1/3 of the Np–Np pairs at 4.32 Å", "energy_meV_per_magnetic_atom": 2.1}]}, "structure": {"cell": {"a": 8.648}, "sites": [["Tl", "8c", 0.25, 0.25, 0.25], ["Ag", "2a", 0, 0, 0], ["Np", "6b", 0, 0.5, 0.5], ["O", "12d", 0.25, 0, 0.5], ["O", "12e", 0.284, 0, 0]], "relaxed_in": "r²SCAN", "starting_structure": "a calculated one from the Alexandria database"}, "ground_state": {"method": "r²SCAN", "program": "dft", "energy_above_hull_meV_per_atom": 35}, "notes_on_the_results": {"notes": ["By their coarse meshes of k-points, the list's energies can be several meV off.", "The magnetic order is undecided, since the lowest states are too close to rank with confidence. One of them has a net moment of 0.6 μB per formula unit, and the values are for another. Spins are opposed in all of the Np–Np pairs at 4.32 Å and in none at 6.12 Å. The spins form alternating (111) layers, 2.5 Å apart. The pairs that O bridges at over 140° are Np–O–Np at 4.32 Å (180°), all opposed.", "This is the lowest state found from 13 collinear starts. The list's distances and energies, per Np, are from rougher runs with fewer k-points, on the structure relaxed from parallel spins. With the full k-points, and relaxed only where that promised a gain, this state lies 2.2 meV per Np below parallel spins. Relaxing this order promised next to no gain, so its structure is the one to which the parallel start relaxed. The list leaves out the state without moments, which lies at +298.", "The ground state's Fermi level lies less than 0.1 eV below a gap of about 1.2 eV, with 2 holes between them for every 40 atoms. r²SCAN puts the filled 5f levels of neptunium too high and the empty ones too low, which can close a gap."]}}